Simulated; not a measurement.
{"formula": "YZrRh", "space_group": "P-62m", "property": "plasma frequency and Fermi velocity", "method": {"name": "r²SCAN", "program": "The DFT code and BoltzTraP2 26.3.1", "known_error": "In our tests on 28 metals, its plasma frequencies missed the measured ones by 13% in the median and were mostly too high, most of all in the magnets Fe and FeSn, at 1.7 and 2.6 times the measured."}, "notes": ["BoltzTraP2 interpolated the bands from 210 irreducible k-points. The sums over the Fermi surface are at 300 K, without spin–orbit coupling. The plasma frequency is Drude's, unscreened. All electrons are taken to have one mean free path λ, which isn't calculated. Correlations that make electrons heavier are left out."], "caution": "The crystal's structure or ground state is in some doubt; see the notes after the results.", "structure": {"cell": {"a": 6.979, "c": 4.747}, "sites": [["Y", "3f", 0.4121, 0, 0], ["Zr", "3g", 0.7406, 0, 0.5], ["Rh", "1a", 0, 0, 0], ["Rh", "2d", "1/3", "2/3", 0.5]], "relaxed_in": "r²SCAN", "starting_structure": "a calculated one from the Alexandria database"}, "values": {"plasma_frequency_eV": 3.05, "rms_fermi_velocity_1e5_m_per_s": 2.75, "resistivity_times_mean_free_path_1e-16_ohm_m2": 15.6, "lowest_plasma_frequency_eV": 2.67, "highest_plasma_frequency_eV": 3.68, "resistivity_times_mean_free_path_along_best_axis_1e-16_ohm_m2": 10.2, "resistivity_times_mean_free_path_along_worst_axis_1e-16_ohm_m2": 21.2}, "ground_state": {"method": "r²SCAN", "program": "dft", "energy_above_hull_meV_per_atom": 59, "magnetic_order": "none"}, "notes_on_the_results": {"notes": ["The plasma frequency is 2.67 eV in the ab plane and 3.68 along c, with a root mean square of 3.05. On their own k-mesh, these sums have 1.05 states per eV and atom at the Fermi level.", "The resistivity times λ is 21.2 × 10⁻¹⁶ Ω m² in the ab plane and 10.2 along c, with a harmonic mean of 15.6.", "The remaining notes are on the crystal's structure and ground state.", "The crystal lies 59 meV per atom above another structure of this formula, one built by analogy with a form of YRhGe, in space group Pnma."]}, "run_times": {"this_property": ["r²SCAN single point with band energies (9 atoms, 324 k-points, bands at 48 k-points): 33 s on 4 vCPUs (Intel Xeon).", "r²SCAN single point with band energies, 4 runs (9 atoms, 324 k-points): from 10 s (bands at 112 k-points) to 22 s (bands at 320 k-points) on 16 vCPUs (AMD EPYC), summing to 65 s.", "BoltzTraP2, band interpolation and Boltzmann transport, 3 runs (9 atoms): from 3 s (8 bands, 48 irreducible k-points) to 3 s (9 bands, 210 irreducible k-points) on 4 vCPUs (Intel Xeon), summing to 9 s.", "Together these used 20 vCPU-minutes."]}}